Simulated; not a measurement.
{"formula": "Li2TlBiCl6", "space_group": "R-3", "property": "relaxed structure and formation energy", "method": {"name": "r²SCAN+rVV10", "program": "dft"}, "notes": ["A learned potential took the relaxation's first steps, and DFT finished it. No distortion of lower symmetry was looked for, except any that an order of spins or orbitals brings, so the crystal may be unstable against one.", "The values with spin–orbit coupling rest on a further run, with no atom moved. All the others leave it out. In our tests on four compounds of Pb, formation energies lay 0.12 eV per atom below measured enthalpies on average without the coupling, and 0.03 below with it.", "The hull is built from a list of measured and predicted phases of these elements, in the same method. Most of those were relaxed by a learned potential and then loosely by DFT, which in a few left the potential's cell as it was.", "Without spin–orbit coupling, which lowers free atoms of Tl, Pb, Bi and Po, the cohesive energy is too high.", "The formation energy is relative to bcc Li, hcp Tl, rhombohedral Bi and Cl₂ molecules.", "Our list of phases has no other structure of this formula, so none was compared.", "Without spin–orbit coupling, the gap in r²SCAN+rVV10 of a compound of Pb, Bi or Po can be far wider than the real one, as it is in PbTe and Bi₂Te₃.", "With spin–orbit coupling a gap in r²SCAN+rVV10 is usually too narrow, so it needn't be nearer the real one than the gap without."], "structure": {"cell": {"a": 6.575, "c": 22.729}, "sites": [["Li", "6c", 0, 0, 0.1708], ["Tl", "3a", 0, 0, 0], ["Bi", "3b", 0, 0, 0.5], ["Cl", "18f", -0.002, 0.3471, 0.564]], "relaxed_in": "r²SCAN+rVV10", "before_relaxation": {"source": "a calculated one from the Alexandria database", "space_group": "R-3", "cell": {"a": 6.71, "c": 23.166}, "sites": [["Li", "6c", 0, 0, 0.1726], ["Tl", "3a", 0, 0, 0], ["Bi", "3b", 0, 0, 0.5], ["Cl", "18f", 0.0006, 0.3455, 0.5628]]}}, "values": {"formation_energy_eV_per_atom": -1.565, "energy_above_hull_meV_per_atom": 42, "cohesive_energy_eV_per_atom": 3.17, "band_gap_eV": 3.65, "gap_is_direct": true, "least_direct_gap_eV": 3.65, "density_g_per_cm3": 3.75, "volume_Å3_per_atom": 28.37, "magnetic_order": "none", "formation_energy_with_spin_orbit_eV_per_atom": -1.501, "band_gap_with_spin_orbit_eV": 2.63, "least_direct_gap_with_spin_orbit_eV": 2.63, "dimensions_of_bonding": 3, "is_polar": false, "nearest_neighbours_Å": {"Li–Cl": 2.53, "Bi–Cl": 2.71, "Tl–Cl": 3.18}, "neighbours": {"Li": "6 Cl (3 at 2.53 and 3 at 2.65 Å) [LiCl₆ octahedron, angles 86 to 94°]", "Tl": "6 Cl at 3.18 Å", "Bi": "6 Cl at 2.71 Å [BiCl₆ octahedron, angles 86 to 94°]", "Cl": "2 Li at 2.53 and 2.65 Å, 1 Bi at 2.71 Å and 1 Tl at 3.18 Å"}, "shortest_distances_of_other_pairs_Å": {"Li–Bi": 3.8, "Li–Li": 3.8, "Li–Tl": 3.88}, "lowest_mixture_of_other_formulas": [{"formula": "LiCl", "space_group": "Fm-3m", "share_of_atoms": 0.4, "formation_energy_eV_per_atom": -2.126, "structure_is_from": "the Materials Project"}, {"formula": "Tl2BiCl5", "space_group": "Pnma", "share_of_atoms": 0.4, "formation_energy_eV_per_atom": -1.276, "structure_is_from": "Alexandria"}, {"formula": "BiCl3", "space_group": "Cmc2_1", "share_of_atoms": 0.2, "formation_energy_eV_per_atom": -1.23, "structure_is_from": "our own calculations"}], "energy_above_that_mixture_meV_per_atom": 42}, "notes_on_the_results": {"notes": ["Through its 6 Cl, Li shares a face with 1 Tl, edges with 3 Li and 3 Bi, and corners with 3 Tl. Through its 6 Cl, Tl shares faces with 2 Li, and corners with 6 Li and 6 Bi. Through its 6 Cl, Bi shares edges with 6 Li, and corners with 6 Tl.", "No moments survive from a start with parallel spins.", "The band gap is direct, at Γ."], "on_the_method": {"known_error": "On compounds with a large volume per atom in our tests, it missed measured formation enthalpies by 0.06 eV per atom and volumes by 1.7% on average. Its competing phases and elements may have used any of our builds. Put on one zero, their energies agreed within 0.13 meV per atom in nine of ten, but about one magnetic run in fifty ended in another state."}}, "run_times": {"relaxation_and_ground_state": ["The learned potential PET-MAD, first guess at the structure, which DFT may not use (10 atoms): 12 s on 4 vCPUs (AMD EPYC).", "r²SCAN+rVV10 single point, 2 runs (10 atoms): 6 s (36 k-points, spin-polarised) and 6 s (25 k-points) on 4 vCPUs.", "r²SCAN+rVV10 relaxation (10 atoms, 36 k-points, 7 steps): 9 s on 4 vCPUs (AMD EPYC).", "r²SCAN+rVV10 relaxation (10 atoms, 196 k-points, 2 steps): 10 s on 16 vCPUs (AMD EPYC).", "r²SCAN+rVV10 single point with band energies (10 atoms, 36 k-points, bands at 50 k-points): 4 s on 16 vCPUs (AMD EPYC).", "r²SCAN+rVV10 single point with band energies (10 atoms, 36 k-points, bands at 3 k-points): 7 s on 4 vCPUs (Intel Xeon).", "r²SCAN+rVV10+SOC single point with band energies, 2 runs (10 atoms, 25 k-points): 4 s (bands at 9 k-points) and 5 s (with a search for the band edges over many further k-points) on 16 vCPUs (AMD EPYC).", "Together these used 8.8 vCPU-minutes."]}}